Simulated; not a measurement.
{"material": "amorphous Ge₂₁P₉Se₇₀", "nominal_atomic_percent": {"Ge": 21.0, "P": 9.0, "Se": 70.0}, "how_its_cells_were_made": "A learned potential (a NEP) cooled 6 melts of about 100 atoms (starting temperature 1200 K) at 0.7 K/ps, under 0.3 GPa, and another, PET-MAD, annealed them. VASP, in r²SCAN+rVV10 without spin, then relaxed each glass's atoms and volume at 0 K. The melts were cooled under a load, which was chosen to bring six trial glasses near their measured densities. So fast a quench leaves more disorder than a real glass has, and the composition may really crystallise or unmix.", "cell": "Number 4 of 6. One cell's values scatter about the glass's.", "atoms_in_the_cell": {"Ge": 21, "P": 10, "Se": 71}, "structure": {"method": "A learned potential's quench, last relaxed in r²SCAN+rVV10 by our DFT code.", "cubic_cell_side_angstrom": 14.544, "positions_angstrom": {"Ge": [[13.95, 4.76, 13.1], [11.11, 6.55, 0.48], [6.42, 0.12, 12.49], [4.41, 8.0, 2.18], [9.1, 7.94, 12.42], [2.12, 13.89, 6.78], [11.37, 11.38, 2.4], [3.47, 10.32, 0.33], [7.96, 13.43, 8.27], [10.86, 4.25, 3.28], [2.09, 12.76, 2.54], [13.85, 10.52, 4.07], [0.05, 4.84, 3.57], [14.46, 10.63, 11.14], [7.13, 3.94, 5.81], [2.56, 3.41, 12.42], [5.9, 5.91, 3.83], [6.38, 5.27, 9.06], [9.55, 7.6, 8.78], [12.65, 1.13, 9.91], [0.56, 8.42, 9.15]], "P": [[13.98, 1.2, 7.08], [0.83, 1.6, 4.09], [8.93, 10.31, 6.61], [13.56, 13.26, 12.37], [9.68, 14.15, 1.03], [0.73, 6.18, 6.59], [4.9, 13.28, 7.77], [3.34, 0.97, 0.09], [3.22, 6.59, 8.71], [9.33, 0.03, 13.42]], "Se": [[1.64, 11.05, 4.16], [7.89, 12.84, 12.74], [4.43, 13.25, 2.7], [2.67, 1.15, 5.35], [6.28, 6.65, 1.62], [7.29, 9.17, 11.51], [9.13, 2.94, 2.28], [4.54, 0.95, 2.04], [1.04, 12.71, 11.42], [5.63, 4.62, 11.24], [10.78, 3.95, 5.67], [8.99, 2.48, 5.95], [4.19, 14.12, 13.01], [2.64, 8.12, 0.59], [6.15, 12.08, 9.18], [10.67, 1.67, 1.0], [12.74, 4.48, 11.04], [12.21, 12.23, 4.46], [4.09, 3.08, 14.23], [10.78, 7.28, 6.78], [11.78, 1.16, 7.68], [11.4, 9.46, 6.09], [5.37, 7.24, 8.24], [2.52, 8.6, 7.82], [13.02, 9.72, 1.99], [0.55, 14.53, 2.43], [7.7, 6.18, 5.38], [13.73, 10.33, 8.92], [0.62, 6.94, 3.06], [12.94, 3.47, 2.44], [9.8, 12.29, 7.4], [9.08, 10.66, 2.28], [3.38, 0.04, 8.75], [8.75, 5.37, 9.1], [6.44, 1.15, 10.3], [1.72, 11.93, 0.36], [7.68, 1.61, 13.84], [5.73, 3.55, 3.94], [6.47, 14.37, 6.6], [7.92, 9.32, 8.36], [8.14, 5.87, 13.07], [11.56, 2.51, 11.49], [4.37, 10.65, 12.7], [5.23, 8.47, 12.43], [14.19, 6.31, 8.65], [3.83, 3.24, 10.42], [0.87, 1.73, 12.4], [10.3, 8.7, 14.34], [1.87, 3.33, 3.07], [2.67, 5.03, 7.08], [8.65, 0.59, 9.74], [8.08, 12.17, 3.79], [1.07, 8.61, 11.47], [13.99, 4.43, 5.88], [10.78, 8.14, 10.75], [5.78, 3.42, 7.71], [14.25, 2.68, 14.23], [3.9, 7.1, 4.31], [12.19, 13.45, 10.53], [14.41, 13.43, 7.14], [12.85, 11.12, 12.81], [13.8, 8.94, 5.8], [5.05, 10.3, 2.11], [1.6, 5.54, 12.54], [13.44, 6.53, 0.03], [10.53, 6.55, 2.79], [0.24, 1.89, 9.15], [7.08, 10.73, 5.36], [3.6, 12.01, 6.45], [10.15, 4.85, 13.66], [11.62, 13.02, 0.68]]}}, "density": {"method": "The volume that VASP's r²SCAN+rVV10 gave after the learned potential's quench.", "known_error": "It was about 4% under the measured density in 32 chalcogenide glasses and films.", "g_per_cm3": 4.02}, "thermal_conductivity": {"method": "Calculated by the harmonic theory of Allen and Feldman, in r²SCAN+rVV10 without spin, by our plane-wave PAW DFT code. That relaxed the cell's atoms again at its volume, to 0.003 eV/Å, and found its force constants by perturbation theory, at 300 eV and Γ. They were interpolated to 4×4×4 wavevectors, with the long-ranged forces of the Born charges. A mode's diffusivity sums its couplings to the others by the heat flux, and we gave that sum's delta function a Gaussian's standard deviation of 0.41 meV, which is four spacings of the lower half of the modes. The modes have Bose–Einstein statistics, and the structure is frozen at every temperature. Anharmonicity, the long free paths of sound waves, any electrons' heat and a film's interfaces are left out.", "known_error": "It usually reads low, and it failed its check on changes. For about 35 chalcogenide glasses and films at room temperature, it gave a median of about 0.75 of the measured value, and 0.6 to 1.15 for eight in ten. Most bulk selenides read about 0.7, as did Ge₂Sb₂Te₅, the best-measured film, while one laboratory's films and two Te-rich glasses mostly read high. It followed the changes among bulk Ge–Ga–Se glasses, but among like tellurides it did worse than assuming none. Other temperatures are unchecked, and many such glasses soften or crystallise below 600 K.", "at_300_k_w_per_m_k": 0.144, "along_x_y_and_z_at_300_k_w_per_m_k": [0.141, 0.135, 0.157], "by_temperature_w_per_m_k": {"100 K": 0.128, "150 K": 0.137, "200 K": 0.141, "250 K": 0.143, "300 K": 0.144, "400 K": 0.146, "500 K": 0.146, "600 K": 0.147}}, "dielectric_response": {"method": "Perturbation theory in r²SCAN+rVV10 by our DFT code, on one shifted k-point, with the ions' part from the harmonic modes at Γ. One soft mode can dominate that part in a cell.", "known_error": "These weren't checked against measurements, and defect levels in a quenched cell's gap can inflate them. In 99 chalcogenide cells the electronic constant was a median 6% above that of a method in VASP, and the static one 9%.", "electronic_dielectric_constant": 6.61, "static_dielectric_constant": 8.62, "mean_born_charges_e": {"Ge": 2.42, "P": 1.32, "Se": -0.9}}, "run_times": ["r²SCAN+rVV10 relaxation, perturbation theory with a field and Allen–Feldman sums in our DFT code (102 atoms): 1,457 s on 16 vCPUs (AMD EPYC)."]}